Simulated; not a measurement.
{"material": "amorphous GeO₂", "defect": "P in place of Ge", "method": "These results are calculated by density functional theory, in the hybrid HSE06 unless a key names another functional. The film is modelled by 6 periodic cells, with no surface, which were chosen from 11 for a low energy and a wide gap. First the learned potential PET-MAD-S 1.6 quenched them from the melt at about 60 K/ps, with springs to keep hot anions from pairing. r²SCAN then aged each by keeping whichever of over 100 local disturbances lowered it, and r²SCAN+rVV10 relaxed it to zero stress. Plain r²SCAN then relaxed its atoms once more. Each site is a random Ge atom of a cell. The film only relaxes about the defect, and isn't melted or annealed with it, so an impurity that was there during growth may be bonded otherwise. Our plane-wave PAW DFT code relaxed each charge at fixed volume and spin, first in r²SCAN (500 eV) from distorted starts and from the neighbouring charges' structures, and then in HSE06 (450 eV) from the best of those, at the k-point (¼, ¼, ¼), with Γ too for the band edges. Spin–orbit coupling and zero-point motion are left out. Charged cells have Kumagai and Oba's correction, and vertical levels that of Gake et al., both in our own code, with the film's dielectric constants from perturbation theory in r²SCAN, at Γ in one to three of its cells.", "known_error": "In our tests, mostly on vacancies, H and main-group guests in oxides and nitrides, a site's thermodynamic level in HSE06 moved by 0.05 eV in VASP at the same structures (root mean square), by 0.2 in a cell four times as large, and by 0.2 with 60% more starts, which moved a mean of six sites by 0.1. Most hardly moved, and a few by 1 eV or more. Those starts moved HSE06's vertical levels by 0.4 eV, and formation energies in both HSE06 and r²SCAN by 0.2, apart from two sites in Si₃N₄. Where we compared them, HSE06's gaps of such cells lay from about 1.5 eV under measured ones (SiO₂ and AlN) to about 1 over (Nb₂O₅), so whether a level near an edge is in a real film's gap isn't settled.", "check_against_measurements": "In HSE06, eleven vertical levels in amorphous oxides were 0.9 eV from measured absorption, photoemission and detrapping energies (root mean square), which misses our bar of 0.6, though an absorption also has the attraction that these leave out. The error in a change was 1.2 eV, against 2.1 for predicting none. HSE06's thermodynamic levels in two silicate glasses failed against redox potentials in melts: under 80% of pairs were in order, and changes were worse than predicting none. A melt compensates each charge and these cells don't, and the errors follow the defect's charge, by about 1 eV for each unit.", "warnings": [], "definitions": "A level is the Fermi level at which two relaxed charges are equal in energy, whatever barrier lies between them. A vertical level keeps the atoms of its first charge, and has no attraction between electron and hole. Each method's edges are its own highest filled and lowest empty levels of the same cell with nothing added. They can be tail states, and they and the film's own traps can lie on the miscoordinated atoms that a fast quench leaves. U is the level at which a charge gains an electron less that at which it loses one. It is given only at sites where every carrier is on or beside the defect, and the spin on the P changes in both steps with no bond between anions made or broken, so its mean needn't be the difference of the mean levels. A carrier counts as spread if under about half of it lies in a sphere of 15 atoms' volume. So small a cell can't hold a shallow, hydrogen-like state. A state with no unpaired electron is spin-restricted. Each method has its own state of each charge, which is the lowest that it found, except that one with a spread carrier has to be 0.7 eV lower to count, and one with a carrier trapped elsewhere 0.5 eV. Charges that weren't tried can be lower, as the film itself can trap further carriers. A bond is any contact within 0.45 Å of the covalent radii's sum that no third atom bridges at over 80°. Formation energies have the Fermi level at the method's own valence edge, and exchange atoms with black P and Ge. They leave out what the glass itself gained, where undoing the defect shows a gain. If the P held all the change, its formal valence would be the charge plus 4. An atom's spin or share is that in its Voronoi cell.", "charges_tried": ["+1", "0", "−1"], "site": "2 of 6", "place_angstrom": [7.3, 2.34, 7.74], "bonds_of_the_Ge_that_was_there_in_r2scan": "O at 1.74, O at 1.75, O at 1.76, O at 1.77 Å", "the_host_cells_atoms_by_number_of_bonds_in_r2scan": {"Ge": {"4": 36}, "O": {"2": 72}}, "structure_before_relaxing_made_from_the_r2scan_host": {"lattice_angstrom": [[11.994, -0.055, -0.457], [-0.064, 13.009, -0.021], [-0.457, 0.013, 11.754]], "positions_angstrom": {"Ge1": [1.09, 11.44, 0.11], "Ge2": [5.47, 3.15, 1.85], "Ge3": [3.83, 7.28, 7.82], "Ge4": [9.53, 8.63, 2.75], "Ge5": [8.11, 8.25, 7.25], "Ge6": [3.83, 7.45, 4.79], "Ge7": [6.72, 4.62, 4.1], "Ge8": [0.98, 6.2, 7.11], "Ge9": [3.81, 0.71, 3.23], "Ge10": [1.48, 1.6, 10.77], "Ge11": [1.47, 12.85, 5.11], "Ge12": [7.43, 9.04, 10.18], "Ge13": [3.12, 9.73, 11.31], "Ge14": [3.67, 4.79, 3.41], "Ge15": [11.74, 3.31, 0.39], "Ge16": [9.01, 2.86, 5.45], "Ge17": [10.55, 12.72, -0.31], "Ge18": [7.4, 6.18, 11.47], "Ge19": [8.37, 11.04, 0.94], "Ge20": [4.8, 7.33, 10.65], "Ge21": [1.98, 1.33, 7.74], "Ge22": [4.63, 1.23, 11.28], "Ge23": [10.37, 5.74, 1.64], "Ge24": [10.98, 8.35, 5.73], "Ge25": [3.99, 10.48, 8.29], "Ge26": [5.05, 0.28, 8.36], "Ge27": [9.55, 2.2, 9.81], "Ge28": [11.16, 3.31, 3.51], "Ge29": [7.72, 5.34, 8.5], "Ge30": [1.89, 3.65, 5.6], "Ge31": [5.19, 11.58, 1.57], "Ge32": [1.78, 9.92, 6.02], "Ge33": [0.87, 13.34, 2.28], "Ge34": [10.55, 4.41, 7.74], "Ge35": [6.94, 7.78, 4.35], "O36": [7.86, 2.24, 9.4], "O37": [2.5, 1.13, 2.12], "O38": [5.7, 6.48, 11.89], "O39": [-1.41, 2.97, 9.07], "O40": [10.24, 8.97, 4.3], "O41": [6.8, 4.12, 2.42], "O42": [7.4, 3.29, 4.96], "O43": [4.49, 12.12, 3.08], "O44": [7.03, 4.07, 7.52], "O45": [4.67, 12.85, 0.51], "O46": [6.0, 2.44, 0.37], "O47": [1.86, 9.96, -0.32], "O48": [9.89, 4.22, 6.12], "O49": [8.22, 7.65, 10.91], "O50": [9.85, 2.27, 4.05], "O51": [0.22, 9.52, 6.7], "O52": [3.33, 0.41, 8.34], "O53": [7.82, 8.27, 2.91], "O54": [1.02, 1.81, 9.09], "O55": [7.39, 8.74, 5.74], "O56": [11.37, 11.22, -0.68], "O57": [2.59, 8.61, 5.21], "O58": [0.21, 3.27, 5.37], "O59": [2.58, 3.56, 4.01], "O60": [3.15, 2.06, 10.89], "O61": [9.46, 5.46, 8.6], "O62": [4.46, 10.11, 1.01], "O63": [5.26, 8.08, 3.99], "O64": [5.27, 11.62, 7.91], "O65": [11.98, 2.78, 2.06], "O66": [4.09, 4.27, 1.8], "O67": [0.99, 0.32, 6.7], "O68": [3.06, 6.42, 3.59], "O69": [5.6, 0.65, 9.97], "O70": [11.61, 5.08, 0.57], "O71": [0.65, 2.89, 11.63], "O72": [2.58, 10.77, 7.31], "O73": [4.51, 8.89, 7.85], "O74": [4.41, 6.71, 6.28], "O75": [2.59, 2.71, 6.87], "O76": [0.31, 13.44, 3.92], "O77": [5.04, 4.74, 4.51], "O78": [6.9, 11.31, 1.81], "O79": [9.74, 2.93, 11.39], "O80": [2.06, 7.32, 7.94], "O81": [3.62, 10.73, 9.97], "O82": [7.93, 9.41, 8.55], "O83": [9.83, 8.08, 7.01], "O84": [5.72, 8.79, 10.31], "O85": [9.55, 10.11, 1.82], "O86": [4.5, 6.4, 9.18], "O87": [2.08, 5.3, 6.12], "O88": [3.26, 7.99, 11.12], "O89": [7.21, 6.86, 7.81], "O90": [7.19, 5.08, 10.13], "O91": [11.65, 13.74, 0.64], "O92": [10.46, 4.89, 3.18], "O93": [1.53, 11.14, 4.8], "O94": [1.25, 11.67, 1.85], "O95": [-2.0, 0.58, 10.39], "O96": [11.81, 6.82, 5.54], "O97": [8.61, 1.74, 6.73], "O98": [5.07, 1.9, 3.04], "O99": [8.75, 5.49, 1.02], "O100": [12.15, 5.08, 7.77], "O101": [1.73, 12.87, -0.7], "O102": [9.11, 12.6, 0.67], "O103": [3.1, 0.61, 4.83], "O104": [7.48, 6.12, 4.56], "O105": [7.74, 10.5, 11.05], "O106": [5.89, 1.41, 7.34], "O107": [10.54, 7.45, 1.95], "P108": [7.3, 2.34, 7.74]}}, "gap_in_hse06_ev": 5.3, "gap_in_r2scan_ev": 4.03, "levels": [{"charges": "+1/0", "above_valence_edge_in_hse06_ev": 4.99, "below_conduction_edge_in_hse06_ev": 0.31, "above_valence_edge_in_r2scan_ev": 3.99, "notes_on_hse06": ["Here a carrier lies mainly on the film's atoms beyond the defect's first neighbours at charge 0, in a trap that the film has anyway or that the defect made."]}, {"charges": "0/−1", "above_valence_edge_in_hse06_ev": 4.75, "below_conduction_edge_in_hse06_ev": 0.55, "above_valence_edge_in_r2scan_ev": 3.78, "notes_on_hse06": ["Here a carrier lies mainly on the film's atoms beyond the defect's first neighbours at charge 0 and −1, in a trap that the film has anyway or that the defect made."]}, {"charges": "+1/−1", "above_valence_edge_in_hse06_ev": 4.87, "below_conduction_edge_in_hse06_ev": 0.43, "above_valence_edge_in_r2scan_ev": 3.88, "notes_on_hse06": ["Here a carrier lies mainly on the film's atoms beyond the defect's first neighbours at charge −1, in a trap that the film has anyway or that the defect made."]}], "states_in_hse06": [{"charge": "+1", "unpaired_electrons": 0, "lowest_of_the_charges_tried_at_fermi_levels": "below 4.87 eV", "formation_energy_in_r2scan_ev": -4.01, "correction_included_in_hse06_ev": 0.25, "bonds_of_the_added_P": "O at 1.53, O at 1.53, O at 1.54, O at 1.54 Å", "unpaired_electrons_tried_in_either_method": [0], "starts": {"HSE06": 1, "r²SCAN": 7}, "largest_force_ev_per_angstrom": 0.013, "relaxed_positions_of_atoms_that_moved_over_0.15_angstrom": {"Ge16": [8.93, 2.99, 5.43], "Ge27": [9.7, 2.1, 9.73], "O36": [7.98, 2.04, 9.2], "O39": [-1.37, 2.82, 8.9], "O44": [7.15, 3.81, 7.67], "O49": [8.18, 7.48, 10.83], "O52": [3.47, 0.57, 8.23], "O59": [2.48, 3.65, 3.94], "O61": [9.52, 5.27, 8.74], "O82": [7.85, 9.28, 8.57], "O89": [7.32, 6.65, 7.68], "O97": [8.48, 1.86, 6.75], "O105": [7.81, 10.36, 11.1], "O106": [6.16, 1.48, 7.52]}}, {"charge": "0", "unpaired_electrons": 1, "carriers": "some trapped elsewhere in the film", "formation_energy_in_r2scan_ev": -0.02, "bonds_of_the_added_P": "O at 1.48, O at 1.55, O at 1.56, O at 1.57 Å", "atoms_with_most_spin": [{"atom": "Ge26", "spin": 0.53, "from_the_added_atom_angstrom": 3.2, "bonds": "O at 1.79, O at 1.80, O at 1.83, O at 2.13 Å"}, {"atom": "O106", "spin": 0.14, "from_the_added_atom_angstrom": 1.5, "bonds": "P at 1.48, Ge at 2.13 Å"}, {"atom": "O64", "spin": 0.14, "from_the_added_atom_angstrom": 4.6, "bonds": "Ge at 1.72, Ge at 1.83 Å"}], "other_minima": [{"uncorrected_energy_over_this_in_hse06_ev": 0.29, "unpaired_electrons": 1, "carriers": "some spread over the cell"}, {"uncorrected_energy_over_this_in_hse06_ev": 1.15, "unpaired_electrons": 1, "carriers": "on or beside the defect"}], "unpaired_electrons_tried_in_either_method": [1], "starts": {"HSE06": 3, "r²SCAN": 12}, "largest_force_ev_per_angstrom": 0.026, "relaxed_positions_of_atoms_that_moved_over_0.15_angstrom": {"Ge5": [8.15, 8.45, 7.28], "Ge21": [2.13, 1.34, 7.71], "Ge26": [5.29, 0.27, 8.18], "Ge29": [8.02, 5.54, 8.58], "O36": [7.86, 2.43, 9.29], "O44": [7.43, 4.2, 7.58], "O45": [4.82, 12.85, 0.46], "O47": [1.77, 9.89, -0.21], "O50": [9.8, 2.22, 4.18], "O52": [3.51, 0.48, 8.26], "O61": [9.75, 5.53, 8.63], "O64": [5.37, 11.45, 8.15], "O72": [2.74, 10.84, 7.17], "O81": [3.35, 10.6, 9.92], "O82": [7.85, 9.54, 8.59], "O83": [9.88, 8.43, 7.12], "O87": [1.97, 5.34, 5.93], "O89": [7.41, 6.95, 7.82], "O90": [7.41, 5.16, 10.14], "O94": [1.1, 11.65, 1.83], "O95": [-2.27, 0.55, 10.43], "O96": [11.68, 6.83, 5.76], "O97": [8.35, 1.97, 6.9], "O100": [12.32, 4.88, 7.71], "O106": [5.91, 2.24, 7.68], "P108": [7.32, 2.67, 7.85]}}, {"charge": "−1", "unpaired_electrons": 0, "carriers": "some trapped elsewhere in the film", "lowest_of_the_charges_tried_at_fermi_levels": "above 4.87 eV", "formation_energy_in_r2scan_ev": 3.76, "correction_included_in_hse06_ev": 0.39, "bonds_of_the_added_P": "O at 1.45, O at 1.56, O at 1.58, O at 1.60 Å", "trapped_pairs": [{"what": "a pair of electrons", "mainly_on": [{"atom": "Ge26", "share": 0.53, "from_the_added_atom_angstrom": 3.3, "bonds": "O at 1.89, O at 1.92, O at 1.92 Å"}, {"atom": "O64", "share": 0.14, "from_the_added_atom_angstrom": 5.0, "bonds": "Ge at 1.68, Ge at 1.92 Å"}]}], "other_minima": [{"uncorrected_energy_over_this_in_hse06_ev": 0.61, "unpaired_electrons": 2}, {"uncorrected_energy_over_this_in_hse06_ev": 0.82, "unpaired_electrons": 0, "carriers": "on or beside the defect"}], "unpaired_electrons_tried_in_either_method": [0, 2], "starts": {"HSE06": 3, "r²SCAN": 21}, "largest_force_ev_per_angstrom": 0.01, "relaxed_positions_of_atoms_that_moved_over_0.15_angstrom": {"Ge2": [5.45, 3.16, 1.7], "Ge5": [8.19, 8.53, 7.28], "Ge9": [3.76, 0.71, 3.06], "Ge12": [7.25, 9.18, 10.18], "Ge13": [2.91, 9.53, 11.35], "Ge21": [2.21, 1.27, 7.76], "Ge22": [4.78, 1.25, 11.05], "Ge24": [11.09, 8.5, 5.84], "Ge25": [3.93, 10.34, 8.39], "Ge26": [5.42, 0.09, 8.07], "Ge29": [8.14, 5.61, 8.57], "Ge32": [1.94, 9.98, 5.93], "Ge33": [0.73, 13.41, 2.28], "Ge34": [10.72, 4.33, 7.75], "O36": [7.83, 2.56, 9.28], "O43": [4.36, 12.11, 2.87], "O44": [7.63, 4.31, 7.52], "O45": [4.91, 12.92, 0.38], "O46": [6.04, 2.53, 0.22], "O47": [1.71, 9.85, 0.06], "O48": [10.03, 4.15, 6.16], "O49": [8.13, 7.82, 10.89], "O50": [9.82, 2.19, 4.21], "O51": [0.44, 9.56, 6.71], "O52": [3.55, 0.41, 8.36], "O54": [1.15, 1.7, 9.08], "O61": [9.87, 5.61, 8.59], "O62": [4.49, 10.15, 0.77], "O64": [5.24, 11.32, 8.78], "O65": [11.89, 2.66, 2.07], "O67": [1.15, 0.32, 6.69], "O69": [5.79, 0.77, 9.79], "O72": [2.93, 10.85, 7.04], "O81": [2.84, 10.09, 9.72], "O82": [7.8, 9.62, 8.58], "O83": [9.91, 8.61, 7.12], "O84": [5.57, 8.77, 10.31], "O87": [1.93, 5.32, 5.9], "O88": [3.22, 7.8, 11.38], "O89": [7.5, 7.03, 7.84], "O90": [7.51, 5.22, 10.12], "O94": [0.99, 11.71, 1.9], "O95": [-2.36, 0.58, 10.44], "O96": [11.65, 6.85, 5.84], "O97": [8.32, 2.01, 6.93], "O98": [5.02, 1.9, 2.87], "O99": [8.81, 5.64, 1.05], "O100": [12.37, 4.83, 7.7], "O102": [9.11, 12.54, 0.81], "O103": [3.1, 0.66, 4.69], "O105": [7.6, 10.57, 11.13], "O106": [5.86, 2.57, 7.65], "O107": [10.65, 7.38, 2.1], "P108": [7.28, 2.81, 7.84]}}]}